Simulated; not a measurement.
{"formula": "MnGa2Se4", "space_group": "I-42m", "property": "lattice thermal conductivity", "of": {"temperature_K": 300}, "method": {"name": "the phonons' Boltzmann equation with three-phonon, four-phonon and isotope scattering but none by spins, and wave-like tunnelling between branches, on forces from r²SCAN", "program": "The DFT code, phono3py 4.13 and FourPhonon 1.3, with our own scripts for the force constants", "known_error": "In our test of r²SCAN near 300 K on 44 crystals that are bonded in three dimensions, it lay typically 13% above single crystals' measured values and 50% above polycrystals', and one in ten was off by a factor of 2. None of those was a metal or a magnet, or held hydrogen."}, "notes": ["The crystal is taken as perfectly ordered, and any mixing of its elements on one kind of site, as in a solid solution, would usually lower the conductivity, and greatly if their masses differ widely.", "The conductivity is a mean over directions, for the perfect lattice as it is at 0 K, whether or not that survives to this temperature.", "The force constants were fitted to the forces in 72 randomly displaced supercells, with Born charges found by perturbation theory with PBEsol+U, on the crystal as relaxed in that, with a U of 3.9 eV on Mn.", "The forces are those of the antiferromagnetic state that was calculated, at 0 K. Heat that the spins carry is left out, and so is their scattering of phonons. That scattering would lower the lattice's part, above all where the spins are disordered. In our test at 300 K, MnF₂, MnO and MnTe, and NiO and Fe₂O₃ with a U, came out at 0.7 to 1.4 times their measured conductivities, but Cr₂O₃ at 3.4 times.", "The strongest bonds set the cubic forces' share, which says little of a loosely held atom.", "The carriers' medians are weighted by the heat that each mode carries, and that of the free path needn't be the product of the other two. These medians follow whichever modes still carry the heat, so more scattering can raise them.", "Branches are counted from the lowest at each wavevector.", "The phonons' mesh has 1,690 wavevectors, and a listed mode's share of the heat is that of all its equivalent wavevectors together. The modes nearest Γ also stand for the longer waves that the mesh misses, so their shares, and those of the lowest frequencies, depend on the mesh.", "Tunnelling between branches is in the conductivity, and is left out of the shares of the heat and of the medians.", "The grains' walls are taken to scatter every phonon. The values by axis within one grain have the bulk crystal's tunnelling.", "The heat capacity and the diffusivity too are the vibrations' alone.", "Wavevectors q are in the reciprocal axes of the conventional cell.", "The remaining notes are on the crystal's structure and ground state.", "A real form can lie above another if it is made at high pressure or temperature. DFT can also misrank two forms, as r²SCAN puts rutile above anatase, and hcp Co above bcc.", "r²SCAN can choose the wrong magnetic order, or give one to a crystal that really has none."], "caution": "The crystal's structure or ground state is in some doubt; see the notes after the results.", "values": {"conductivity_W_per_m_K": 8.9, "conductivity_by_axis_W_per_m_K": {"a": 10, "b": 10, "c": 5.9}, "isotopically_pure_conductivity_W_per_m_K": 9.1, "conductivity_in_100_nm_grains_W_per_m_K": 4.7, "conductivity_by_axis_within_one_100_nm_grain_W_per_m_K": {"a": 5.8, "b": 5.8, "c": 2.4}, "frequency_below_which_heat_is_carried_in_100_nm_grains_cm-1": {"50%": 53, "90%": 99}, "percent_of_heat_by_the_lowest_three_branches_in_100_nm_grains": 66, "lattice_thermal_diffusivity_mm2_per_s": 5.7, "isochoric_heat_capacity_MJ_per_m3_K": 1.57, "heat_carriers": {"median_free_path_nm": 87, "median_speed_km_per_s": 2.0, "median_lifetime_ps": 39, "percent_of_heat_capacity_that_carries_half_the_heat": 1.6}, "frequency_below_which_heat_is_carried_cm-1": {"50%": 39, "90%": 87}, "percent_of_heat_by_frequency_cm-1": {"0 to 20": 20, "20 to 40": 32, "40 to 60": 24, "60 to 80": 11, "80 to 100": 9, "100 to 120": 2, "over 120": 4}, "percent_of_heat_by_branch": {"1": 30, "2": 27, "3": 22, "4": 5, "5": 3, "6": 5, "7 to 21": 8}, "modes_that_carry_the_most_heat": [{"branch": 3, "at": "q = (1/13, 0, 1/5)", "equivalent_wavevectors": 8, "frequency_cm-1": 26, "speed_km_per_s": 3.4, "lifetime_ps": 110, "percent_of_heat": 2.7}, {"branch": 3, "at": "q = (1/13, 0, 0)", "equivalent_wavevectors": 4, "frequency_cm-1": 17, "speed_km_per_s": 3.6, "lifetime_ps": 200, "percent_of_heat": 2.7}, {"branch": 1, "at": "q = (1/13, 0, 0)", "equivalent_wavevectors": 4, "frequency_cm-1": 10, "speed_km_per_s": 2.1, "lifetime_ps": 500, "percent_of_heat": 2.3}, {"branch": 2, "at": "q = (1/13, 0, 1/5)", "equivalent_wavevectors": 8, "frequency_cm-1": 19, "speed_km_per_s": 2.7, "lifetime_ps": 110, "percent_of_heat": 1.7}, {"branch": 3, "at": "q = (0, 0, 1/5)", "equivalent_wavevectors": 2, "frequency_cm-1": 19, "speed_km_per_s": 3.2, "lifetime_ps": 220, "percent_of_heat": 1.6}, {"branch": 1, "at": "q = (2/13, 1/13, 0)", "equivalent_wavevectors": 8, "frequency_cm-1": 20, "speed_km_per_s": 3.1, "lifetime_ps": 110, "percent_of_heat": 1.6}, {"branch": 1, "at": "q = (1/13, 0, 1/5)", "equivalent_wavevectors": 8, "frequency_cm-1": 13, "speed_km_per_s": 1.8, "lifetime_ps": 240, "percent_of_heat": 1.6}, {"branch": 2, "at": "q = (1/13, 0, 0)", "equivalent_wavevectors": 4, "frequency_cm-1": 14, "speed_km_per_s": 2.9, "lifetime_ps": 170, "percent_of_heat": 1.5}], "heat_capacity_weighted_anharmonic_linewidth_percent_of_frequency": 0.8, "cubic_forces_at_classical_thermal_displacements_percent_of_harmonic": 19, "four_phonon_percent_of_heat_carrying_phonons_scattering": 9, "tunnelling_percent_of_conductivity": 1}, "structure": {"cell": {"a": 5.469, "c": 11.677}, "sites": [["Mn", "2a", 0, 0, 0], ["Ga", "4d", 0, 0.5, 0.25], ["Se", "8i", 0.232, 0.232, 0.3755]], "relaxed_in": "r²SCAN", "starting_structure": "a calculated one from the Materials Project"}, "ground_state": {"method": "r²SCAN", "program": "dft", "energy_above_hull_meV_per_atom": 12, "magnetic_order": "antiferromagnetic"}, "notes_on_the_results": {"notes": ["The conductivity would be 11% higher without four-phonon scattering, and 2% lower in the relaxation-time approximation.", "Our own correction for the longest sound waves, which phono3py's mesh samples poorly, gives 9% of the conductivity.", "By the fitted force constants, the lowest optical mode at Γ is 78 cm⁻¹, moving the atoms mostly perpendicular to c, with 57% of its kinetic energy on Se, 23% on Ga and 20% on Mn; and the lowest mode of the waves that double the cell, at the zone-boundary point q = (0, 0, 1), is 44 cm⁻¹, moving the atoms mostly perpendicular to c, with 58% of its kinetic energy on Se and 34% on Ga.", "A separate calculation of its harmonic spectrum, by frozen waves, found no imaginary mode at its own wavevectors.", "The remaining notes are on the crystal's structure and ground state.", "The crystal lies 12 meV per atom above another structure of this formula, a measured one (COD 7222755) in space group I-4.", "Without a U, the gap in r²SCAN of a compound with moments on an open d shell can be several times too narrow."]}, "run_times": {"this_property": ["Drawing of randomly displaced supercells: 1 s on 4 vCPUs (Intel Xeon).", "r²SCAN single point, 13 runs (spin-polarised): from 29 s (42 atoms, 12 k-points) to 99 s (70 atoms, 2×2×2 k-mesh) on 16 vCPUs, summing to 13 min.", "r²SCAN single point, 3 runs (70 atoms, spin-polarised): from 4 s (6 k-points) to 5 s (2×2×2 k-mesh) on one H100 GPU, summing to 13 s.", "r²SCAN single point, 60 runs (spin-polarised): from 59 s (42 atoms, 6 k-points) to 13 min (70 atoms, 6 k-points) on 4 vCPUs, summing to 3.5 h.", "PBEsol+U single point (14 atoms, 32 k-points, spin-polarised): 14 s on 4 vCPUs (Intel Xeon 6975P-C).", "PBEsol+U single point (14 atoms, 128 k-points, spin-polarised): 13 s on 16 vCPUs (Intel Xeon).", "PBEsol+U relaxation (14 atoms, 64 k-points, spin-polarised, 6 steps): 36 s on 4 vCPUs (AMD EPYC 9R14).", "PBEsol+U single point with band energies, 2 runs (14 atoms, 128 k-points, spin-polarised): 34 s (bands at 22 k-points) and 88 s (bands at 27 k-points) on 4 vCPUs.", "PBEsol+U single point with band energies (14 atoms, 128 k-points, bands at 9 k-points, spin-polarised): 4 s on one H100 GPU.", "PBEsol+U DFPT permittivity and Born charges with their ground state (14 atoms, 64 k-points, 240-point k-mesh for the field's response in a reduced basis, spin-polarised): 3.2 min on 32 vCPUs (AMD EPYC).", "PBEsol+U DFPT permittivity and Born charges with their ground state (14 atoms, 294 k-points, 2,048-point k-mesh for the field's response in a reduced basis, spin-polarised): 10 min on one H100 GPU.", "phono3py and FourPhonon, phonon Boltzmann transport with three-phonon scattering and randomly sampled four-phonon processes, after a fit of force constants to given forces (7 atoms, 1,690 three-phonon q-points): 4.2 min on 16 vCPUs (AMD EPYC).", "Together these used 21 vCPU-hours and 10 min of an H100."]}}